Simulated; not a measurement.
{"formula": "Mg4Ag2ZnGa2", "space_group": "P-1", "property": "Bader charges", "method": {"name": "r²SCAN, with Bader's analysis of the density", "program": "our DFT code", "known_error": "In our tests on over 100 crystals, our DFT code's and VASP's mean charges of an element differed by 0.01 e in the median, and by about 0.3 e at most, in perchlorates, where our DFT code's match a calculation with all the electrons."}, "notes": ["A Bader charge is not an oxidation state: in a salt it's usually smaller, and in an alloy it also counts how the atoms share the space.", "Our own script averages the atoms' charges, and gives any maximum of the density on a bond between two like atoms of a non-metal or metalloid to those atoms.", "Electrons between the atoms, as in an electride, count as an atom's unless the density has a maximum there."], "values": {"mean_charges_e": {"Mg": 1.51, "Ag": -1.24, "Zn": -0.62, "Ga": -1.48}, "mean_basin_volumes_Å3": {"Mg": 6.9, "Ag": 27.2, "Zn": 22.7, "Ga": 30.8}}, "structure": {"cell": {"a": 4.957, "b": 5.029, "c": 7.083, "alpha": 78.82, "beta": 74.71, "gamma": 81.95}, "sites": [["Mg", "2i", 0.1652, 0.5974, 0.7632], ["Mg", "2i", 0.2614, 0.7426, 0.3043], ["Ag", "2i", 0.4028, 0.2466, 0.089], ["Zn", "1a", 0, 0, 0], ["Ga", "2i", 0.3034, 0.1916, 0.503]], "relaxed_in": "r²SCAN", "starting_structure": "a calculated one from the Alexandria database"}, "ground_state": {"method": "r²SCAN", "program": "our DFT code", "energy_above_hull_meV_per_atom": 81, "magnetic_order": "none"}, "run_times": {"this_property": ["Our DFT code, r²SCAN single point with Bader charges (9 atoms, 600 k-points): 37 s on 16 vCPUs (Intel Xeon)."]}}